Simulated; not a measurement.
{"formula": "Sr2PtAgN", "space_group": "P4/mmm", "property": "Bader charges", "method": {"name": "r²SCAN, with Bader's analysis of the density", "program": "our DFT code", "known_error": "In our tests on over 100 crystals, our DFT code's and VASP's mean charges of an element differed by 0.01 e in the median, and by about 0.3 e at most, in perchlorates, where our DFT code's match a calculation with all the electrons."}, "notes": ["A Bader charge is not an oxidation state: in a salt it's usually smaller, and in an alloy it also counts how the atoms share the space.", "Our own script averages the atoms' charges, and gives any maximum of the density on a bond between two like atoms of a non-metal or metalloid to those atoms.", "Electrons between the atoms, as in an electride, count as an atom's unless the density has a maximum there.", "The values leave out spin–orbit coupling."], "values": {"mean_charges_e": {"Sr": 1.38, "Pt": -0.4, "Ag": -1.05, "N": -1.3}, "mean_basin_volumes_Å3": {"Sr": 19.1, "Pt": 27.9, "Ag": 34.0, "N": 12.8}}, "structure": {"cell": {"a": 5.421, "c": 3.847}, "sites": [["Sr", "2e", 0, 0.5, 0.5], ["Pt", "1a", 0, 0, 0], ["Ag", "1c", 0.5, 0.5, 0], ["N", "1b", 0, 0, 0.5]], "relaxed_in": "r²SCAN", "starting_structure": "a calculated one from the Alexandria database"}, "ground_state": {"method": "r²SCAN", "program": "our DFT code", "energy_above_hull_meV_per_atom": 75, "magnetic_order": "none"}, "run_times": {"this_property": ["Our DFT code, r²SCAN single point with Bader charges (5 atoms, 784 k-points): 10 s on 4 vCPUs (AMD EPYC)."]}}